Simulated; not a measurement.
{"material": "Rh(001) on LiF(001) (rock salt structure)", "family": "metal films on oxides and halides", "design": {"metal": "Rh(001)", "substrate": "LiF(001)"}, "interface": "Rh(001) on LiF(001) (rock salt structure)", "metal_structure": "fcc", "model": "A clean film on a clean face, at 0 K. It is strained to a common cell with at least six of its atoms to a layer, and never to a smaller one or a multiple of that, even where the two lattices match, so it usually meets the face at many different sites. The work of adhesion is the work to part them, or twice the metal's surface energy if that is less. The contact angle follows from it by the Young–Dupré equation.", "method": "r²SCAN+rVV10 with PAW at 450 eV, in the DFT code. The learned potential PET-MAD searched for the face's reconstruction and the film's placing, and DFT relaxed the lowest that it found, with the ceramic's lower half held and the film's outer layers rigid. There is no dipole correction. Each material's crystal and surface energy, and an insulator's band edges, were calculated once beforehand, and aren't among this design's timed runs.", "check_against_measurements": {"summary": "The work of adhesion was compared with published wetting, mostly read at second hand (Harding 1970, Ogino 1973, Li 1992, Gladkikh 2015, and others). Nearly all is of liquid drops, whose works were divided by 0.78, the median ratio of the liquids' measured tensions to the calculated surface energies. On 46 pairs, changes were 0.73 J/m² off, against 0.84 for predicting none, but changes of substrate alone were no better than predicting none, and Fe, Co and Ni on silica came out about 1 J/m² too low. So the least change is supported only for a change of metal. A single contact angle, fitted to all pairs, does better, at 0.60. Pairs that reacted in the laboratory were left out, though some are allowed here, such as Ti on MgO. The angle was not scored, and the height and the barrier are unchecked. Three pairs that were found later, on Y₂O₃ and BaTiO₃, were missed by 0.4 to 0.6 J/m², and leave those figures nearly as they are. Only 16 of the listed crystals were compared, so the rest are unchecked, as are films of Sb, Bi and compounds.", "properties": {"work of adhesion": {"bar": "missed, with an error in a change of 0.73 J/m² where at most 0.45 was allowed, and 73% of signs right where 80% were needed", "least_change_taken_as_resolved": "0.8 J/m²"}}, "failed": {"a work of adhesion's change between two substrates": "an error in a change of 0.68 J/m², against a bar of 0.45 and 0.60 for predicting no change"}}, "work_of_adhesion_J_per_m2": 0.46, "work_to_part_J_per_m2": 0.46, "work_to_part_before_sides_relax_J_per_m2": 0.49, "work_to_part_by_PET_MAD_J_per_m2": 0.25, "given_back_as_sides_relax_J_per_m2": {"film": 0.01, "ceramic": 0.02}, "contact_angle_degrees": 148, "metal_surface_energy_J_per_m2": 3.08, "ceramic_surface_energy_mean_of_both_faces_J_per_m2": 0.54, "first_layer_above_highest_ceramic_atom_angstrom": 2.7, "first_layer_to_nearest_ceramic_atom": {"Rh–F": {"least_angstrom": 2.62, "mean_angstrom": 3.1, "film_atoms": 10, "film_atoms_near_the_least": 1, "near_means_within_angstrom": 0.35}, "Rh–Li": {"least_angstrom": 3.01, "mean_angstrom": 3.15, "film_atoms": 10, "film_atoms_near_the_least": 9, "near_means_within_angstrom": 0.35}}, "in_the_top_angstrom_of_a_cell_of_the_bare_face": "1 F and 1 Li", "area_angstrom2": 71.0, "film_principal_strains": [-0.005, -0.005], "angle_as_laid_between_film_shortest_in_plane_bond_and_face_shortest_repeat_degrees": 18.4, "k_mesh": [3, 3, 1], "electron_barrier_with_HSE06_edges_eV": 6.81, "ceramic_HSE06_gap_on_its_mesh_eV": 11.8, "barrier_range_over_the_middle_atoms_eV": 0.08, "barrier_definition": "The bulk's HSE06 conduction edge, lined up on the electrostatic potential at the slab's middle atoms, less the slab's r²SCAN+rVV10 Fermi level. The range is the span of those atoms' line-ups. That span is between single sites of a thin, relaxed slab, and isn't the mean's error. In 173 test designs the innermost atoms alone moved the mean by at most about 0.25 eV.", "bulk_HSE06_and_r2SCAN_edges_seconds_on_16_CPUs": 9, "structure_relaxed_by_PET_MAD": {"cell_angstrom": [[8.428, 0.0, 0.0], [0.0, 8.428, 0.0], [0.0, 0.0, 27.596]], "elements": ["F", "F", "F", "F", "F", "F", "F", "F", "F", "Li", "Li", "Li", "Li", "Li", "Li", "Li", "Li", "Li", "F", "F", "F", "F", "F", "F", "F", "F", "F", "Li", "Li", "Li", "Li", "Li", "Li", "Li", "Li", "Li", "F", "F", "F", "F", "F", "F", "F", "F", "F", "Li", "Li", "Li", "Li", "Li", "Li", "Li", "Li", "Li", "F", "F", "F", "F", "F", "F", "F", "F", "F", "Li", "Li", "Li", "Li", "Li", "Li", "Li", "Li", "Li", "F", "F", "F", "F", "F", "F", "F", "F", "F", "Li", "Li", "Li", "Li", "Li", "Li", "Li", "Li", "Li", "Rh", "Rh", "Rh", "Rh", "Rh", "Rh", "Rh", "Rh", "Rh", "Rh", "Rh", "Rh", "Rh", "Rh", "Rh", "Rh", "Rh", "Rh", "Rh", "Rh", "Rh", "Rh", "Rh", "Rh", "Rh", "Rh", "Rh", "Rh", "Rh", "Rh", "Rh", "Rh", "Rh", "Rh", "Rh", "Rh", "Rh", "Rh", "Rh", "Rh"], "positions_angstrom": [[1.404, 1.407, 5.5], [1.404, 4.216, 5.5], [1.404, 7.026, 5.5], [4.214, 1.407, 5.5], [4.214, 4.216, 5.5], [4.214, 7.026, 5.5], [7.023, 1.407, 5.5], [7.023, 4.216, 5.5], [7.023, 7.026, 5.5], [0.0, 0.003, 5.559], [0.0, 2.812, 5.559], [0.0, 5.622, 5.559], [2.81, 0.003, 5.559], [2.81, 2.812, 5.559], [2.81, 5.622, 5.559], [5.619, 0.003, 5.559], [5.619, 2.812, 5.559], [5.619, 5.622, 5.559], [0.0, 0.002, 7.512], [0.0, 2.812, 7.512], [0.0, 5.621, 7.512], [2.81, 0.002, 7.512], [2.81, 2.812, 7.512], [2.81, 5.621, 7.512], [5.619, 0.002, 7.512], [5.619, 2.812, 7.512], [5.619, 5.621, 7.512], [1.405, 1.407, 7.5], [1.405, 4.216, 7.5], [1.405, 7.026, 7.5], [4.215, 1.407, 7.5], [4.215, 4.216, 7.5], [4.215, 7.026, 7.5], [7.024, 1.407, 7.5], [7.024, 4.216, 7.5], [7.024, 7.026, 7.5], [1.405, 1.405, 9.497], [1.405, 4.214, 9.497], [1.405, 7.024, 9.497], [4.214, 1.405, 9.497], [4.214, 4.214, 9.497], [4.214, 7.024, 9.497], [7.024, 1.405, 9.497], [7.024, 4.214, 9.497], [7.024, 7.024, 9.497], [0.0, 0.0, 9.497], [0.0, 2.81, 9.497], [0.0, 5.619, 9.497], [2.81, 0.0, 9.497], [2.81, 2.81, 9.497], [2.81, 5.619, 9.497], [5.619, 0.0, 9.497], [5.619, 2.81, 9.497], [5.619, 5.619, 9.497], [8.423, 8.446, 11.544], [8.413, 2.806, 11.546], [8.425, 5.624, 11.523], [2.814, 8.432, 11.523], [2.806, 2.808, 11.524], [2.809, 5.619, 11.517], [5.635, 8.437, 11.544], [5.626, 2.796, 11.546], [5.621, 5.615, 11.525], [1.4, 1.412, 11.492], [1.394, 4.218, 11.491], [1.405, 7.032, 11.491], [4.215, 1.4, 11.491], [4.208, 4.208, 11.492], [4.219, 7.021, 11.492], [7.022, 1.406, 11.46], [7.014, 4.213, 11.491], [7.026, 7.028, 11.494], [1.403, 1.43, 13.55], [1.388, 4.232, 13.527], [1.417, 7.041, 13.524], [4.221, 1.385, 13.554], [4.197, 4.2, 13.529], [4.227, 7.012, 13.526], [7.027, 1.41, 13.704], [7.0, 4.215, 13.559], [7.044, 7.033, 13.548], [8.456, 8.443, 13.506], [8.416, 2.839, 13.51], [8.43, 5.638, 13.457], [2.826, 8.423, 13.457], [2.791, 2.816, 13.461], [2.805, 5.619, 13.439], [5.633, 8.406, 13.509], [5.593, 2.797, 13.512], [5.607, 5.602, 13.465], [11.274, 5.656, 16.492], [8.75, 4.811, 16.468], [6.214, 3.976, 16.438], [12.116, 3.131, 16.467], [10.431, 8.18, 16.473], [7.906, 7.331, 16.446], [5.37, 6.496, 16.47], [9.598, 2.287, 16.444], [7.062, 9.866, 16.375], [12.953, 9.023, 16.442], [12.964, 4.808, 18.303], [10.424, 3.961, 18.303], [7.894, 3.113, 18.284], [5.381, 2.281, 18.284], [12.115, 7.348, 18.304], [9.575, 6.498, 18.304], [7.055, 5.652, 18.295], [11.27, 9.87, 18.296], [8.728, 9.028, 18.285], [6.213, 8.194, 18.285], [11.269, 5.654, 20.202], [8.74, 4.811, 20.202], [6.212, 3.968, 20.202], [12.112, 3.126, 20.202], [10.426, 8.183, 20.202], [7.897, 7.34, 20.202], [5.369, 6.497, 20.202], [9.583, 2.283, 20.202], [7.054, 9.868, 20.202], [12.954, 9.026, 20.202], [12.954, 4.811, 22.096], [10.426, 3.968, 22.096], [7.897, 3.126, 22.096], [5.369, 2.283, 22.096], [12.112, 7.34, 22.096], [9.583, 6.497, 22.096], [7.054, 5.654, 22.096], [11.269, 9.868, 22.096], [8.74, 9.026, 22.096], [6.212, 8.183, 22.096]]}, "structure_relaxed_by_DFT": {"cell_angstrom": [[8.428, 0.0, 0.0], [0.0, 8.428, 0.0], [0.0, 0.0, 27.596]], "elements": ["F", "F", "F", "F", "F", "F", "F", "F", "F", "Li", "Li", "Li", "Li", "Li", "Li", "Li", "Li", "Li", "F", "F", "F", "F", "F", "F", "F", "F", "F", "Li", "Li", "Li", "Li", "Li", "Li", "Li", "Li", "Li", "F", "F", "F", "F", "F", "F", "F", "F", "F", "Li", "Li", "Li", "Li", "Li", "Li", "Li", "Li", "Li", "F", "F", "F", "F", "F", "F", "F", "F", "F", "Li", "Li", "Li", "Li", "Li", "Li", "Li", "Li", "Li", "F", "F", "F", "F", "F", "F", "F", "F", "F", "Li", "Li", "Li", "Li", "Li", "Li", "Li", "Li", "Li", "Rh", "Rh", "Rh", "Rh", "Rh", "Rh", "Rh", "Rh", "Rh", "Rh", "Rh", "Rh", "Rh", "Rh", "Rh", "Rh", "Rh", "Rh", "Rh", "Rh", "Rh", "Rh", "Rh", "Rh", "Rh", "Rh", "Rh", "Rh", "Rh", "Rh", "Rh", "Rh", "Rh", "Rh", "Rh", "Rh", "Rh", "Rh", "Rh", "Rh"], "positions_angstrom": [[1.404, 1.407, 5.5], [1.404, 4.216, 5.5], [1.404, 7.026, 5.5], [4.214, 1.407, 5.5], [4.214, 4.216, 5.5], [4.214, 7.026, 5.5], [7.023, 1.407, 5.5], [7.023, 4.216, 5.5], [7.023, 7.026, 5.5], [0.0, 0.003, 5.559], [0.0, 2.812, 5.559], [0.0, 5.622, 5.559], [2.81, 0.003, 5.559], [2.81, 2.812, 5.559], [2.81, 5.622, 5.559], [5.619, 0.003, 5.559], [5.619, 2.812, 5.559], [5.619, 5.622, 5.559], [0.0, 0.002, 7.512], [0.0, 2.812, 7.512], [0.0, 5.621, 7.512], [2.81, 0.002, 7.512], [2.81, 2.812, 7.512], [2.81, 5.621, 7.512], [5.619, 0.002, 7.512], [5.619, 2.812, 7.512], [5.619, 5.621, 7.512], [1.405, 1.407, 7.5], [1.405, 4.216, 7.5], [1.405, 7.026, 7.5], [4.215, 1.407, 7.5], [4.215, 4.216, 7.5], [4.215, 7.026, 7.5], [7.024, 1.407, 7.5], [7.024, 4.216, 7.5], [7.024, 7.026, 7.5], [1.405, 1.405, 9.497], [1.405, 4.214, 9.497], [1.405, 7.024, 9.497], [4.214, 1.405, 9.497], [4.214, 4.214, 9.497], [4.214, 7.024, 9.497], [7.024, 1.405, 9.497], [7.024, 4.214, 9.497], [7.024, 7.024, 9.497], [0.0, 0.0, 9.497], [0.0, 2.81, 9.497], [0.0, 5.619, 9.497], [2.81, 0.0, 9.497], [2.81, 2.81, 9.497], [2.81, 5.619, 9.497], [5.619, 0.0, 9.497], [5.619, 2.81, 9.497], [5.619, 5.619, 9.497], [8.419, 8.448, 11.505], [8.409, 2.8, 11.507], [8.422, 5.623, 11.488], [2.815, 8.434, 11.488], [2.805, 2.804, 11.489], [2.809, 5.618, 11.478], [5.638, 8.438, 11.506], [5.628, 2.79, 11.508], [5.623, 5.613, 11.488], [1.404, 1.41, 11.504], [1.397, 4.217, 11.496], [1.408, 7.03, 11.495], [4.216, 1.4, 11.504], [4.21, 4.207, 11.496], [4.22, 7.02, 11.496], [7.024, 1.405, 11.451], [7.018, 4.213, 11.504], [7.028, 7.025, 11.503], [1.402, 1.426, 13.505], [1.382, 4.231, 13.468], [1.421, 7.043, 13.463], [4.222, 1.381, 13.509], [4.194, 4.192, 13.469], [4.233, 7.005, 13.465], [7.027, 1.407, 13.704], [6.999, 4.21, 13.51], [7.044, 7.03, 13.504], [8.461, 8.439, 13.49], [8.418, 2.84, 13.496], [8.431, 5.642, 13.457], [2.833, 8.42, 13.456], [2.786, 2.813, 13.46], [2.806, 5.618, 13.433], [5.63, 8.396, 13.493], [5.588, 2.799, 13.496], [5.609, 5.596, 13.458], [11.272, 5.656, 16.442], [8.754, 4.816, 16.416], [6.212, 3.985, 16.388], [12.112, 3.137, 16.413], [10.432, 8.175, 16.418], [7.905, 7.328, 16.394], [5.363, 6.496, 16.416], [9.601, 2.288, 16.392], [7.06, 9.87, 16.329], [12.944, 9.024, 16.39], [12.969, 4.811, 18.257], [10.428, 3.96, 18.258], [7.899, 3.115, 18.238], [5.385, 2.284, 18.237], [12.118, 7.352, 18.258], [9.577, 6.5, 18.259], [7.058, 5.655, 18.252], [11.273, 9.871, 18.252], [8.731, 9.029, 18.239], [6.216, 8.197, 18.238], [11.272, 5.656, 20.159], [8.744, 4.813, 20.159], [6.215, 3.97, 20.159], [12.115, 3.127, 20.159], [10.429, 8.184, 20.159], [7.901, 7.341, 20.159], [5.372, 6.498, 20.159], [9.586, 2.284, 20.159], [7.058, 9.87, 20.159], [12.958, 9.027, 20.159], [12.958, 4.813, 22.053], [10.429, 3.97, 22.053], [7.901, 3.127, 22.053], [5.372, 2.284, 22.053], [12.115, 7.341, 22.053], [9.586, 6.498, 22.053], [7.058, 5.656, 22.053], [11.272, 9.87, 22.053], [8.744, 9.027, 22.053], [6.215, 8.184, 22.053]]}, "notes_on_the_results": {"warnings": ["The ceramic's top, from which the height is taken, is at its highest F, and 0.22 Å above the bare face's. Of the atoms in its outer 1 Å, 1 of 9 F has risen by 0.22 Å. The rest have kept their heights within 0.1 Å."]}, "run_times": ["search of a film's placings with PET-MAD (130 atoms): 66 s on 16 vCPUs (AMD EPYC).", "r²SCAN+rVV10 relaxation of a slab, 5 runs (40 to 130 atoms): 17 to 208 s each on 16 vCPUs (AMD EPYC, Intel Xeon).", "r²SCAN+rVV10 levels of a slab (130 atoms): 49 s on 16 vCPUs (AMD EPYC)."]}